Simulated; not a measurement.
{"formula": "C6H2O2Cl4·3H2O", "space_group": "P-1", "property": "band gap", "method": {"name": "HSE06, without phonons or spin–orbit coupling, but for the values that name the coupling", "program": "dft", "known_error": "In our tests on crystals of molecules or rare-gas atoms, HSE06's gap was 2 to 4.6 eV narrower than our G₀W₀'s and 3.8 narrower than one measured band gap, though 0.3 above one edge of absorption."}, "values": {"band_gap_eV": 4.09, "gap_type": "direct", "valence_top_at": "Γ", "conduction_bottom_at": "Γ", "least_direct_gap_eV": 4.09, "band_gap_with_spin_orbit_eV": 4.09}, "structure": {"cell": {"a": 6.543, "b": 9.425, "c": 9.42, "alpha": 108.59, "beta": 110.34, "gamma": 91.13}, "sites": [["C", "2i", 0.1547, 0.3014, 0.3404], ["C", "2i", 0.1671, 0.4507, 0.3414], ["C", "2i", 0.23, 0.276, 0.4867], ["C", "2i", 0.2492, 0.57, 0.4891], ["C", "2i", 0.3108, 0.3953, 0.6345], ["C", "2i", 0.3197, 0.5435, 0.6352], ["H", "2i", -0.02, 0.1047, 0.1906], ["H", "2i", 0.0459, 0.3875, 0.1046], ["H", "2i", 0.0878, 0.6646, 0.1543], ["H", "2i", 0.1408, 0.1383, 0.8939], ["H", "2i", 0.1809, 0.7924, 0.1089], ["H", "2i", 0.3342, 0.0543, 0.854], ["H", "2i", 0.3155, 0.9968, 0.0647], ["H", "2i", 0.391, 0.0227, 0.2466], ["O", "2i", 0.0472, 0.726, 0.0859], ["O", "2i", 0.0779, 0.1901, 0.1956], ["O", "2i", 0.1001, 0.4806, 0.2042], ["O", "2i", 0.2107, 0.0465, 0.8885], ["O", "2i", 0.3841, 0.9493, 0.1457], ["Cl", "2i", 0.2231, 0.0913, 0.4799], ["Cl", "2i", 0.2575, 0.7515, 0.4858], ["Cl", "2i", 0.4005, 0.3602, 0.8121], ["Cl", "2i", 0.4194, 0.6928, 0.8148]], "relaxed_in": "r²SCAN+rVV10", "starting_structure": "a measured one from the Crystallography Open Database"}, "ground_state": {"method": "r²SCAN+rVV10", "program": "dft", "energy_above_hull_meV_per_atom": 156, "band_gap_eV": 3.16, "magnetic_order": "none"}, "notes_on_the_results": {"notes": ["Spin–orbit coupling doesn't change the gap in r²SCAN on this structure, and so is taken not to change HSE06's."]}, "run_times": {"this_property": ["HSE06 single point with band energies (46 atoms, 12 k-points, bands at 6 k-points): 47 s on 16 vCPUs (Intel Xeon).", "r²SCAN single point, 2 runs (46 atoms): 16 s (24 k-points) and 16 s (80 k-points) on 16 vCPUs (Intel Xeon).", "r²SCAN single point with band energies, 2 runs (46 atoms, 24 k-points): 7 s (bands at 15 k-points) and 27 s (bands at 116 k-points) on 16 vCPUs.", "r²SCAN+SOC single point with band energies (46 atoms, 24 k-points, with a search for the band edges over many further k-points): 31 s on 16 vCPUs (Intel Xeon).", "Together these used 38 vCPU-minutes.", "Of these, the runs added for a study of the band edges with spin–orbit coupling (methods run: r²SCAN, r²SCAN+SOC) used 26 vCPU-minutes.", "A calculation may also rest on runs that weren't added for it."]}}